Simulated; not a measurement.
{"material": "AlN with Y on 25% of the cation sites, with the dopants in quasi-random arrangement 3, stress-free", "series": ["AlN with 12 Y on cation sites, in a cell of 48 formula units, stress-free: the dopants' arrangement changes", "AlN with 12 X on cation sites, in a cell of 48 formula units, with the dopants in quasi-random arrangement 3, stress-free: the element X changes", "AlN with n Y on cation sites, in a cell of 48 formula units, with the dopants in quasi-random arrangement 3, stress-free: the number n changes"], "method": "Plane-wave PAW DFT in our DFT code, with static nuclei, in a neutral periodic cell of 48 formula units, Al36Y12N48. Structures were searched with the learned potential PET-MAD, which also proposed the steps, and relaxed on r²SCAN+rVV10's forces at the k-point (¼, ¼, ¼). Values in r²SCAN, PBEsol and LDA are each relaxed again in that functional, on its own lattice, and HSE06's are single points on the r²SCAN+rVV10 structures. Energies, gaps and charges are taken on four k-points that include Γ, after a search for lower electronic states, which also tries spin in the main method, and in the others if the gap is narrow. A gap is between the last filled and the first empty level there, a defect's included. The smooth cutoff is centred at 570 eV, or 510 eV in HSE06. The cell's size and c/a are free, and it keeps its hexagonal shape. The cations are in one fixed quasi-random arrangement. Coordinations are Hoppe's effective ones, with their weighted bond lengths. The dopants' and vacancies' sites aren't searched again in the reversed state, so it can differ in energy. Uniform reversal is a climbing elastic band on which the columns of atoms along c are held in step. The atoms are otherwise free. A barrier is its top over the starting state. That top wasn't tested for a second unstable direction, so a lower way may lie beside it. The polarisation is half the charge that a reversal moves along c, by Berry phases. Those phases, and the images' and the reversed state's energies, are at (¼, ¼, ¼). The steepest slope is the field along c at which the band's own path would run downhill throughout. Nothing is relaxed in a field, so it only estimates the intrinsic coercive field. Real films switch by nuclei and moving walls, at lower fields. The free path holds no atoms, and its barrier depends on the cell's size. It was searched with PET-MAD, on which its way between the saddles rests. The other methods have only the saddle that is highest in the main one.", "known_errors": ["The checks against measurements give mean differences, for r²SCAN+rVV10 unless another method is named. Our marks were set beforehand. A value's is in brackets, and changes between compositions or stresses have to be within 50% of their size, with 80% going the right way.", "The polarisation, against the remanent one of AlScN, AlBN, AlYN, AlGdN, GaScN and ZnMgO films: 7% off on 15 values (mark 10%); the changes are 37% off; 6 of 6 go the right way. This met our marks.", "The steepest slope of a uniform reversal's energy against its polarisation, in stress-free cells, against alloy films' coercive fields: 4.0 times as large on 9 values (mark 50%). This missed our marks. In clamped AlScN it's 6 times. Films switch by nuclei and moving walls.", "That slope's relative changes, against those of coercive fields: the changes are 39% off; 12 of 14 go the right way. This met our marks.", "Barriers have no measured values. Other dopants weren't checked, nor the effects of vacancies.", "VASP's r²SCAN+rVV10 differs by 1% on 6 barriers (of 228 meV per formula unit on average).", "In undoped crystals, on 24 barriers (of 409 meV per formula unit on average), the differences from the RPA are 3% for r²SCAN+rVV10, 4% for r²SCAN, 8% for PBEsol, 4% for LDA and 2% for HSE06.", "The free path is searched twice, the second time harder, and the lower sound one is kept. ", "Our DFT code warns that the Berry phases' mesh is coarse, but 2×2×4 k-points changed 7 polarisations by 0.2% at most.", "Another quasi-random arrangement of the dopants changed 12 uniform barriers by 4% on average, and 19 meV per formula unit at most."], "starting_state": {"r²SCAN+rVV10": {"a_A": 3.292, "c_A": 5.107, "c_over_a": 1.551, "mean_u": 0.3908, "least_and_most_buckling_of_a_column_A": [0.25, 0.7], "volume_per_cation_site_A3": 23.96, "by_element": {"Al": {"coordination": 3.9, "bond_A": 1.918, "bader_charge_e": 2.48}, "Y": {"coordination": 4.1, "bond_A": 2.21, "bader_charge_e": 1.96}, "N": {"coordination": 3.5, "bond_A": 1.948, "bader_charge_e": -2.35}}}, "gap_eV": {"r²SCAN+rVV10": 3.38, "HSE06": 4.13}}, "uniform_reversal": {"by the layered hexagonal structure": {"motion": "Each buckled layer flattens, and buckles the other way.", "barrier_meV_per_formula_unit": {"r²SCAN+rVV10": 190.9, "r²SCAN": 196.2, "PBEsol": 150.0, "LDA": 150.2, "HSE06": 184.3}, "polarisation_uC_per_cm2": {"r²SCAN+rVV10": 111.1, "r²SCAN": 111.2, "PBEsol": 109.8, "LDA": 111.3}, "steepest_slope_as_a_field_there_and_back_MV_per_cm": {"r²SCAN+rVV10": [23.6, 20.8], "r²SCAN": [26.2, 22.8], "PBEsol": [19.5, 17.1], "LDA": [20.0, 17.4]}, "reversed_state's_energy_meV_per_formula_unit": {"r²SCAN+rVV10": 13.9, "r²SCAN": 13.7, "PBEsol": 12.2, "LDA": 12.7}, "r²SCAN+rVV10": {"anions'_mean_travel_against_the_cations_A": 1.109, "effective_charge_of_an_anion_over_that_travel_e": -3.0, "images": {"charge_switched_uC_per_cm2": [0.0, 6.6, 15.9, 29.0, 47.7, 74.3, 108.4, 144.5, 171.7, 191.2, 205.0, 215.0, 222.2], "energy_meV_per_formula_unit": [0.0, 10.2, 40.5, 85.9, 137.4, 177.7, 190.5, 178.1, 141.5, 94.5, 52.5, 24.0, 13.9], "largest_force_left_eV_per_A": 0.06}}, "top": {"r²SCAN+rVV10": {"a_A": 3.464, "c_A": 4.443, "c_over_a": 1.283, "mean_u": 0.4971, "least_and_most_buckling_of_a_column_A": [0.0, 0.02], "volume_per_cation_site_A3": 23.08, "by_element": {"Al": {"coordination": 4.2, "bond_A": 1.965, "bader_charge_e": 2.5}, "Y": {"coordination": 4.7, "bond_A": 2.229, "bader_charge_e": 1.96}, "N": {"coordination": 4.0, "bond_A": 2.001, "bader_charge_e": -2.36}}}, "gap_eV": {"r²SCAN+rVV10": 2.22, "HSE06": 2.94}}}}, "lowest_free_path_found": {"search": "PET-MAD relaxed 10 paths, towards 1 reversed state. The one that was kept, by its r²SCAN+rVV10 top, began as the route by the layered hexagonal structure, taken by single columns. It has 23 high summits in PET-MAD, of which r²SCAN+rVV10 refined 1.", "barrier_meV_per_formula_unit": {"r²SCAN+rVV10": 33.5, "r²SCAN": 30.8, "PBEsol": 33.4, "LDA": 35.5, "HSE06": 29.7}, "PET-MAD": {"deepest_well_on_the_way_under_both_polar_states_meV_per_formula_unit": 3}, "r²SCAN+rVV10": {"barrier_eV_per_cell": 1.61, "barrier_over_the_lowest_uniform_one": 0.18, "columns_at_the_top": {"under a fifth of the way": 3, "on their way": 1, "over four fifths of the way": 20}}, "top": {"r²SCAN+rVV10": {"a_A": 3.298, "c_A": 5.147, "c_over_a": 1.561, "mean_u": 0.5846, "least_and_most_buckling_of_a_column_A": [-0.69, 0.52], "volume_per_cation_site_A3": 24.24, "by_element": {"Al": {"coordination": 3.9, "bond_A": 1.912, "bader_charge_e": 2.48}, "Y": {"coordination": 4.1, "bond_A": 2.221, "bader_charge_e": 1.98}, "N": {"coordination": 3.5, "bond_A": 1.938, "bader_charge_e": -2.36}}}, "gap_eV": {"r²SCAN+rVV10": 2.93, "HSE06": 3.63}}}, "changes": {"from": "AlN with Y on 25% of the cation sites, stress-free", "the barrier to uniform reversal by the layered hexagonal structure, in meV per formula unit": {"r²SCAN+rVV10": -43.3, "r²SCAN": -45.6, "PBEsol": -38.7, "LDA": -40.5, "HSE06": -42.2, "methods_agree_on_the_sign": "yes"}, "the barrier on the lowest free path found, in meV per formula unit": {"r²SCAN+rVV10": -24.9, "r²SCAN": -22.8, "PBEsol": -26.1, "LDA": -27.4, "HSE06": -23.2, "methods_agree_on_the_sign": "yes"}, "the polarisation that reverses by the layered hexagonal structure, in μC/cm²": {"r²SCAN+rVV10": -1.1, "r²SCAN": -1.0, "PBEsol": -1.2, "LDA": -1.2, "methods_agree_on_the_sign": "yes"}}, "r²SCAN+rVV10_structure_at_the_top_by_the_layered_hexagonal_structure": {"cell_A": [[10.391, 0.0, 0.0], [0.0, 11.999, 0.0], [0.0, 0.0, 8.887]], "fractional_positions": {"Al": "0.0057 0.0071 0.9556; 0.1626 0.2456 0.9615; 0.0034 0.1640 0.2233; 0.1687 0.3935 0.2242; 0.9986 0.0083 0.4900; 0.1650 0.2494 0.4850; 0.0033 0.1673 0.7228; 0.1637 0.4056 0.7226; 0.0050 0.4864 0.9523; 0.0072 0.4891 0.4939; 0.1611 0.7426 0.4863; 0.9960 0.6555 0.7214; 0.1668 0.9254 0.7204; 0.3365 0.0166 0.9630; 0.4948 0.2556 0.9579; 0.3364 0.1789 0.2121; 0.4866 0.4146 0.2312; 0.4957 0.2585 0.4891; 0.3321 0.1758 0.7326; 0.4925 0.4143 0.7158; 0.3201 0.4804 0.9577; 0.5117 0.9256 0.2261; 0.3215 0.4839 0.4902; 0.3256 0.6498 0.7198; 0.5045 0.9334 0.7224; 0.8426 0.2507 0.9558; 0.6787 0.0113 0.4894; 0.8418 0.2485 0.4922; 0.6683 0.1777 0.7203; 0.8357 0.4127 0.7184; 0.8372 0.7503 0.9625; 0.6626 0.6746 0.2216; 0.8352 0.9203 0.2251; 0.6579 0.4962 0.4831; 0.6683 0.6641 0.7247; 0.8443 0.9215 0.7226", "Y": "0.1585 0.7525 0.9576; 0.9947 0.6532 0.2224; 0.1680 0.9309 0.2236; 0.3379 0.0151 0.4781; 0.4926 0.7558 0.9671; 0.3333 0.6445 0.2277; 0.4945 0.7514 0.4807; 0.6813 0.0063 0.9657; 0.6642 0.1722 0.2308; 0.8352 0.4150 0.2307; 0.6606 0.4945 0.9672; 0.8349 0.7561 0.4797", "N": "0.9813 0.0103 0.2212; 0.1660 0.2357 0.2160; 0.0064 0.1682 0.4839; 0.1609 0.4049 0.4858; 0.0038 0.0060 0.7217; 0.1653 0.2451 0.7274; 0.9986 0.1661 0.9598; 0.1617 0.4046 0.9583; 0.0251 0.4779 0.2226; 0.1660 0.7514 0.2338; 0.0104 0.6485 0.4898; 0.1508 0.9116 0.4891; 0.0026 0.4910 0.7201; 0.1640 0.7497 0.7106; 0.9830 0.6467 0.9535; 0.1725 0.9416 0.9560; 0.3637 0.0198 0.2085; 0.4849 0.2628 0.2224; 0.3322 0.1942 0.4777; 0.4951 0.4166 0.4870; 0.3334 0.0121 0.7290; 0.4981 0.2511 0.7209; 0.3329 0.1763 0.9628; 0.4759 0.4079 0.9592; 0.3224 0.4664 0.2279; 0.5108 0.7666 0.2224; 0.3123 0.6459 0.4892; 0.5239 0.9336 0.4941; 0.3250 0.4866 0.7155; 0.4967 0.7419 0.7224; 0.3238 0.6368 0.9561; 0.4895 0.9368 0.9501; 0.6739 0.9889 0.2341; 0.8548 0.2414 0.2264; 0.6671 0.1775 0.4910; 0.8342 0.4134 0.4903; 0.6785 0.0101 0.7160; 0.8397 0.2486 0.7167; 0.6684 0.1945 0.9558; 0.8505 0.4058 0.9548; 0.6358 0.5113 0.2356; 0.8176 0.7610 0.2098; 0.6674 0.6506 0.4798; 0.8389 0.9403 0.4858; 0.6642 0.4958 0.7118; 0.8350 0.7513 0.7308; 0.6804 0.6761 0.9626; 0.8644 0.9082 0.9591"}}, "run_times": ["one route's r²SCAN+rVV10 relaxations and elastic bands in our DFT code, with starts and steps from PET-MAD (96 atoms): 628 s on 8 vCPUs (AMD EPYC 9755).", "a search for paths with PET-MAD, and its r²SCAN+rVV10 saddles in our DFT code, 2 runs (96 atoms): 3,178 to 6,814 s each on 16 vCPUs (AMD EPYC 9755).", "r²SCAN+rVV10 single points in our DFT code, with a search for lower electronic states and Bader charges (96 atoms): 810 s on 8 vCPUs (AMD EPYC 9755).", "the phases, bands and saddle relaxed again in r²SCAN, in our DFT code, with steps from PET-MAD (96 atoms): 899 s on 8 vCPUs (AMD EPYC 9755).", "r²SCAN single points in our DFT code, with a search for lower electronic states (96 atoms): 449 s on 8 vCPUs (AMD EPYC 9755).", "the phases, bands and saddle relaxed again in PBEsol, in our DFT code, with steps from PET-MAD (96 atoms): 402 s on 8 vCPUs (AMD EPYC 9755).", "PBEsol single points in our DFT code, with a search for lower electronic states (96 atoms): 84 s on 8 vCPUs (AMD EPYC 9755).", "the phases, bands and saddle relaxed again in LDA, in our DFT code, with steps from PET-MAD (96 atoms): 382 s on 8 vCPUs (AMD EPYC 9755).", "LDA single points in our DFT code, with a search for lower electronic states (96 atoms): 64 s on 8 vCPUs (AMD EPYC 9755).", "HSE06 single points in our DFT code, with a search for lower electronic states (96 atoms): 33 s on one H100.", "r²SCAN+rVV10 single points in our DFT code, with a search for lower electronic states and Berry phases (96 atoms): 466 s on 8 vCPUs (AMD EPYC 9755).", "r²SCAN single points in our DFT code, with a search for lower electronic states and Berry phases (96 atoms): 524 s on 8 vCPUs (AMD EPYC 9755).", "PBEsol single points in our DFT code, with a search for lower electronic states and Berry phases (96 atoms): 100 s on 8 vCPUs (AMD EPYC 9755).", "LDA single points in our DFT code, with a search for lower electronic states and Berry phases (96 atoms): 86 s on 8 vCPUs (AMD EPYC 9755)."]}